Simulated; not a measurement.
{"formula": "CaGa4", "space_group": "C2/m", "property": "dilute substitutional solute", "of": {"solute": "Ta"}, "method": {"name": "r²SCAN supercell, relaxed in a fixed cell and corrected for its strain", "program": "dft", "known_error": "In pure non-magnetic metals, plain r²SCAN missed 22 measured heats of solution by 0.13 eV on average and up to 0.5, 32 changes of volume by 0.6 Å³ and up to 3.8, with transition metals' the worst, and 18 bindings with a vacancy by 0.07 eV and up to 0.2, and all three heats at saturation were 0.3 to 0.7 eV too high; no compound was checked."}, "notes": ["One atom of Ta took the place of one of Ga or Ca in a supercell of 60 atoms that repeats every 10.7 Å, and the atoms were relaxed in the fixed cell. Each of three unlike sites was calculated.", "An element's sites are numbered in the order in which the structure lists them."], "caution": "Some of these results are doubtful; see the notes after them.", "values": {"replaces": "Ga", "site": ["Ga", "4h", 0, 0.2313, 0.5], "heat_of_solution_from_its_element_eV": 0.92, "chemical_potential_of_the_replaced_atom_for_that_heat_from_its_element_eV": -0.17, "heat_of_solution_at_saturation_eV": 1.43, "change_of_volume_Å3_per_solute_atom": 3.9}, "structure": {"cell": {"a": 6.146, "b": 6.092, "c": 6.07, "beta": 119.13}, "sites": [["Ca", "2a", 0, 0, 0], ["Ga", "4h", 0, 0.2313, 0.5], ["Ga", "4i", 0.4049, 0, 0.7689]], "relaxed_in": "r²SCAN", "starting_structure": "a calculated one from the Materials Project"}, "ground_state": {"method": "r²SCAN", "program": "dft", "energy_above_hull_meV_per_atom": 0, "magnetic_order": "none"}, "notes_on_the_results": {"notes": ["Its heat of solution on Ga1 is 0.92 eV, counted from bcc Ta (space group Im-3m). That is for the growth of the host that favours the solute most, with a chemical potential, counted from the element at 0 K, of −0.17 eV for Ga, in equilibrium with solid Ca₃Ga₈ from the Materials Project. The heat would be 2.32 eV on Ga2 and 2.72 eV on Ca, in the growth that favours each. So those differences needn't be site preferences. The Ta prefers the site of Ga1 to that of Ca by 2.48 eV where the host is grown poorest in Ga, and the site of Ga1 to that of Ca by 1.63 eV where it is poorest in Ca. At saturation the heat on Ga1 is 1.43 eV, with chemical potentials, counted from the elements at 0 K, of −0.50 eV for Ta and −0.16 eV for Ga, in equilibrium with solid CaGa₂ from the Materials Project and solid Ta₃Ga₂ from the Materials Project. The higher the heat at saturation, the less dissolves.", "With the Ta on Ga1, relaxing moves the nearest atoms: 7 Ga by between 0.17 Å inwards and 0.08 Å outwards. The Ta ends 0.13 Å off the site, and as nearest neighbours has 8 Ga at 2.57 to 3.01 Å. By the cell's stress and the host's bulk modulus, each atom of Ta would swell the crystal by 3.9 Å³, or 20% of a mean atom's volume. The Ta has next to no moment.", "On Ga2 the Ta would change the volume by +7.4 Å³, ends 0.65 Å off the site, has next to no moment, and has 5 Ga at 2.52 to 2.65 Å. On Ca it would change the volume by +0.4 Å³, ends 1.16 Å off the site, has a moment of 0.67 μB, and has 6 Ga at 2.68 to 2.87 Å.", "No site between the atoms was calculated. Each cell was relaxed again after the Ta had been pushed 0.3 Å off its place, so that no symmetry could hold it. That lowered the cell's energy by 0.59 eV for the lone Ta on Ca, and the results above are for that form. A lower form may still have been missed. Zero-point motion and the entropy of vibrations are left out."]}, "run_times": {"this_property": ["Choice of a supercell: 3 s on 16 vCPUs (AMD EPYC).", "r²SCAN single point, 11 runs: from 9 s (5 atoms, 1,536 k-points) to 8.3 min (60 atoms, 128 k-points, spin-polarised) on 16 vCPUs, summing to 26 min.", "r²SCAN relaxation in a fixed cell, 12 runs (60 atoms, 16 k-points): from 30 s (5 steps) to 6.4 min (spin-polarised, 8 steps) on 16 vCPUs, summing to 21 min.", "Together these used 12 vCPU-hours.", "Its runs, timed or not, include those on the perfect crystal, but not any shared ones behind its elements' energies and its competing phases."]}}